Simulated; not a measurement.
{"film": "amorphous In–Zn oxide (In:Zn = 5:1)", "defect": "an oxygen vacancy", "method": "Plane-wave PAW DFT in VASP 6.6.1, with the potentials In_d, Ga_d_GW, Zn, O and H, at 450 eV, in a periodic amorphous cell of about 72 metal atoms, made self-consistent at the one k-point (¼, ¼, ¼). Each run begins with a rough one in PBEsol, which in a charged cell gives a BRMIX warning, as it starts from neutral atoms. Every run is a single point at a structure that r²SCAN relaxed in our DFT code, in a cell that a learned potential had quenched. A defect's structure is a minimum from a search about one site. It needn't be the lowest there, nor its charge the stable one. The cell has one defect for about 100 O, and a uniform background cancels any charge. Its O are matched to the perfect film's by the least movement, which also names any vacant site, and a distance from the defect is from the nearest of that site and its H. r²SCAN and LAK are meta-GGAs, and HSE06 is a screened hybrid. A quadrupole coupling, as NMR sees it, is C_Q = eQV_zz/h, where V_zz is the largest principal value in size of the electric field gradient at the nucleus, with the atoms at rest and no spin. η is that tensor's asymmetry, from 0 to 1, and near 1 the sign of C_Q means little. Q is 2.85783 for ²H, −25.58 for ¹⁷O, 772 for ¹¹⁵In, 107 for ⁷¹Ga and 122 for ⁶⁷Zn, in mb (Pyykkö, Mol. Phys. 116, 1328, 2018), the last good to 8%. The cores are frozen, so their polarisation is left out. The atoms described are any H, any hydroxyl's O, the nearest metal to any H on metal and, where electrons are trapped, the nearby metal or pair of metals whose spheres gain most s electrons in r²SCAN. Beside an H, those must also match the metals that hold the electrons in our DFT code. If that leaves no O or no metal, the most changed one is added, which is that within 4 Å whose 1s level the defect moves most, up or down. In, Ga and Zn count as bonded to O within 2.65, 2.35 and 2.5 Å, and to H within 2.45, 2.2 and 2.25, and H to O within 1.3.", "film's_making": "The film is modelled by 7 cubic, periodic and stoichiometric cells of 174 atoms, with no surface and no hydrogen of their own. A learned potential cooled each from a melt, at 30 K/ps from 1,900 to 700 K, at no pressure. Most compositions were cooled more slowly, but those like this one then tend to crystallise. 1 more of this film's cells was dropped for beginning to crystallise. r²SCAN relaxed the cells to zero pressure, though a cube keeps a shear stress of about 1 GPa, and aged them: it put a vacancy (neutral, and +2) or a proton at each O, or a hydride beside each metal atom, relaxed, undid that and relaxed again, and kept any form that was over 0.04 eV lower with no O–O or metal–metal bond. A wider search can still find lower ones. A sputtered or ALD film isn't made so, and its structure may differ.", "known_errors": "Against PySCF's r²SCAN with all electrons in 11 small molecules, the gradients at In, Ga and Zn were on average 10 to 12% too small with the usual potentials, and 2 to 4% with semicore ones, which free the next s and p shells. With either they were about 4% too small at O, and 3% too large at H. In four cells of amorphous InGaZnO₄, semicore potentials raised In's by 10%, Ga's by 9% and Zn's by 4%. No value here is corrected for that. In five defects' cells with the usual potentials, a cutoff of 600 eV or four k-points moved an element's in r²SCAN by under 1% on average. No larger cell was tried, and no second code has repeated a film.", "lab_check": "Against seven measured couplings of Zn, Ga and O in crystalline oxides and hydroxides, r²SCAN's median miss was 20%, which misses our bar of 15%, LAK's 20% and HSE06's 18%. r²SCAN's were 20 to 26% too small at three Ga, 43% at the one Zn, and up to 17% too large at three O. With semicore potentials, which we tried afterwards, its median miss was 18%. We found none at In or H, or in a film.", "series": "Quadrupole couplings: oxygen vacancies in amorphous In–Zn oxide (In:Zn = 5:1)", "cell": {"name": "cell 4, site 96", "atoms_with_no_defect": "In60 Zn12 O102", "side_Å": 13.25, "film's_density_g/cm³": 6.63}, "charge": "0", "metals_about_the_vacant_site_in_the_perfect_film": "In4", "atoms_within_4_Å_of_the_defect_or_described_below,_by_their_numbers_in_this_cell,_xyz_in_Å": "the vacant site: 0.00 0.00 0.00; In 38: 0.03 -1.18 1.44; In 31: -0.54 2.01 1.04; O 131: 0.73 2.23 -0.61; In 11: 2.31 0.55 -0.77; In 50: -0.07 -1.08 -2.42; O 123: 2.78 -0.53 0.99; O 152: 1.36 0.46 -2.65; O 84: 0.42 -2.76 -1.21; O 153: -2.16 -1.72 1.30; O 109: 1.13 1.70 2.29; O 132: -2.52 1.77 0.31; O 119: -2.13 -1.27 -1.89; Zn 71: -2.81 0.56 -1.25; O 102: -1.79 1.42 -2.61; In 39: -2.97 0.25 1.84; O 108: 0.04 -0.65 3.56; O 146: 0.96 -3.00 1.91; In 44: -0.46 3.04 -2.17; O 124: -1.70 1.71 2.93", "about_this_form": ["In r²SCAN this form's highest filled level lies over the conduction edge or within 0.3 eV of it, so in a larger cell the band may take its electrons."], "nuclei": [{"nucleus": "¹⁷O of atom 131", "is": "the most changed O within 4 Å", "neighbours_(and_how_many_O_each_metal_has)": "In at 2.10 Å (5 O), In at 2.12 Å (5 O), In at 2.30 Å (6 O), In at 2.31 Å (5 O)", "from_the_defect_Å": 2.43, "in_the_perfect_film": "In at 2.07 Å (5 O), In at 2.10 Å (6 O), In at 2.17 Å (6 O), In at 2.38 Å (6 O)", "moved_from_there_Å": 0.21, "in_the_perfect_film_in_r²SCAN": {"C_Q_MHz": 2.81, "η": 0.21}, "C_Q_MHz": {"r²SCAN": 2.43, "LAK": 2.25, "HSE06": 2.55}, "η": {"r²SCAN": 0.01, "LAK": 0.04, "HSE06": 0.04}}, {"nucleus": "¹¹⁵In of atom 38", "is": "a metal with a share of the trapped electrons", "neighbours": "O at 2.10, 2.19 and 2.26 Å; nearest metal In at 3.26 Å", "from_the_defect_Å": 1.86, "in_the_perfect_film": "O at 2.04, 2.05, 2.13 and 2.17 Å; nearest metal Zn at 3.32 Å", "moved_from_there_Å": 0.25, "s_electrons_gained_in_r²SCAN": 0.16, "in_the_perfect_film_in_r²SCAN": {"C_Q_MHz": -311, "η": 0.34}, "C_Q_MHz": {"r²SCAN": -261, "LAK": -275, "HSE06": -281}, "η": {"r²SCAN": 0.32, "LAK": 0.3, "HSE06": 0.29}}], "other_atoms_within_4_Å": {"columns": "the atom (and its neighbours), its distance from the defect in Å, C_Q in MHz in the perfect film in r²SCAN, the same here in r²SCAN, LAK and HSE06, and η here in r²SCAN", "rows": ["In 31 (5 O, was 6 O) 2.32 -139 216 207 223 0.57", "In 11 (5 O, was 6 O) 2.49 190 326 320 340 0.44", "In 50 (5 O, was 6 O) 2.65 -182 276 272 289 0.64", "O 123 (In3) 2.99 2.15 3.21 3.01 3.55 0.37", "O 152 (In3Zn) 3.01 4.52 4.79 4.57 4.91 0.15", "O 84 (In3Zn, was In3) 3.05 -2.23 -2.98 -2.82 -3.08 0.28", "O 153 (In4) 3.06 2.66 2.26 2.13 2.25 0.44", "O 109 (In4) 3.07 2.31 2.79 2.59 2.89 0.75", "O 132 (In3Zn) 3.09 2.45 -2.09 -2.03 -2.15 0.88", "O 119 (In3Zn) 3.12 2.99 3.70 3.55 3.88 0.46", "Zn 71 (4 O, was 5 O) 3.13 28.0 45.2 45.9 45.2 0.48", "O 102 (In2Zn, was In3Zn) 3.47 4.52 3.71 3.55 3.85 0.87", "In 39 (6 O) 3.50 -62 -92 -92 -98 0.68", "O 108 (In3) 3.62 4.87 4.92 4.57 5.20 0.72", "O 146 (In2Zn) 3.68 4.91 5.05 4.70 5.29 0.65", "In 44 (5 O) 3.76 -131 -116 -115 -124 0.30", "O 124 (In4) 3.79 -3.35 -3.04 -2.86 -3.24 0.17"]}, "run_times": ["r²SCAN ground state, with core levels and field gradients, in VASP, 2 runs (173 to 174 atoms): 573 to 699 s each on 16 vCPUs (AMD EPYC, Intel Xeon).", "LAK ground state, with core levels and field gradients, in VASP (173 atoms): 857 s on 16 vCPUs (AMD EPYC).", "HSE06 ground state, with core levels and field gradients, in VASP (173 atoms): 2,729 s on 16 vCPUs (Intel Xeon)."]}